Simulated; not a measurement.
{"formula": "Ho5Si3C", "space_group": "P6_3/mcm", "property": "optical response and colour of a metal", "method": {"name": "r²SCAN", "program": "our DFT code", "known_error": "In our tests on 21 metals, its reflectance near 633 nm missed the measured one by 4 percentage points in the median, but by 19 to 28 in copper, TiN and AuAl₂, and in an earlier test by 38 in VN."}, "notes": ["The spectrum is that of independent particles, without local fields or spin–orbit coupling. The free electrons' damping isn't calculated, but taken as 0.1 eV. The transitions between bands are smeared by 0.1 eV, and their lifetimes, which would smooth peaks and dips, are left out.", "A reflectance is a flat surface's at normal incidence, and the colour is that of its mirror reflection in daylight. They and ε are means over polarisations. The film is free-standing and has that mean ε, and the sunlight is AM1.5G. The sphere is far smaller than the wavelength, and a value for a range is a mean over photon energy. The dip is the lowest clear local minimum from 390 to 750 nm, and its place is only rough.", "The 4f electrons of Ho are held in the core, so every transition from or to them is missing.", "The lowest plasmon is taken as the first energy at which ε₁ rises through zero with an ε₂ under 2, or under 5 if that zero is sharp. The strongest peak of energy loss can lie far higher. Over 8 eV ε₁ often grazes zero, so the plasmon can be many eV wide, and another zero could have counted. Its energy hasn't been tested against measurement.", "The remaining notes are on the crystal's structure and ground state.", "Ho is calculated as trivalent, with its 4f electrons held in the core, so their moment and levels are left out. Its PAW file is pslibrary's, regenerated with an added f projector that was set by agreement with VASP."], "structure": {"cell": {"a": 8.374, "c": 6.401}, "sites": [["Ho", "4d", "1/3", "2/3", 0], ["Ho", "6g", 0.2215, 0, 0.25], ["Si", "6g", 0.5892, 0, 0.25], ["C", "2b", 0, 0, 0]], "relaxed_in": "r²SCAN", "starting_structure": "a calculated one from the Materials Project"}, "values": {"unscreened_plasma_energy_of_free_electrons_eV": 2.03, "least_unscreened_plasma_energy_over_polarisations_eV": 1.24, "polarisation_of_plasmon_and_onset": "along c", "lowest_plasmon_eV": 15.14, "interband_onset_eV": null, "reflectance_percent": {"450 nm": 43, "550 nm": 46, "633 nm": 42, "650 nm": 41}, "permittivity_at_633_nm": {"ε1": 6.8, "ε2": 13}, "dip_in_reflectance": {"wavelength_nm": 670, "reflectance_percent": 41}, "interband_ε2": {"0.5 eV": 28, "0.75 eV": 17, "1 eV": 27, "1.25 eV": 26, "1.5 eV": 15, "2 eV": 14, "3 eV": 12, "5 eV": 8.9}, "colour_CIELAB": {"L*": 73, "a*": -7, "b*": 2, "C*": 7}, "sunlight_absorbed_by_an_opaque_piece_percent": 52, "daylight_through_a_10_nm_film_percent": 28, "width_of_hyperbolic_range_eV": 0.0, "absorption_of_a_small_sphere_in_water_um2_per_um3": {"400 to 700 nm": 15, "700 to 1350 nm": 6.5}, "mean_interband_ε2_from_800_to_2500_nm": 22}, "ground_state": {"method": "r²SCAN", "program": "our DFT code", "energy_above_hull_meV_per_atom": 34, "magnetic_order_without_4f_moments": "none"}, "notes_on_the_results": {"notes": ["The free electrons' plasma energy is 2.03 eV (1.2 across c and 3.0 along c). The plasmon is given for light polarised along c, where the crystal conducts best. That polarisation's ε₁ first rises through zero at 0.76 eV, but with an ε₂ of 15 that is too damped to count as a plasmon. The lowest zero that is sharp, or has little loss, is the plasmon at 15.14 eV.", "Up to 8 eV, the mean ε₂ of the transitions between bands has local peaks of 31 at 1.1 eV, 18 at 2.3 eV and 9.5 at 5.2 eV. For light polarised along c, the ε₂ of the transitions between bands is already over 1 at 0.3 eV, the lowest energy that is looked at, so no onset is given. A clear window, in which it stays under 1 just above the plasmon, is looked for only where the plasmon lies under 5 eV.", "At 633 nm, depending on the polarisation, it reflects 39% across c and 46% along c, a contrast of 7 points.", "The absorption of a small sphere of it in water has no strong, clear peak between 0.5 and 5 eV, but rises to 44 μm² per μm³ by 5 eV. The sphere's plasmon needs ε₁ near −3.5 and a small ε₂.", "From 2.39 eV to 3.19 eV, ε₁ is negative for one polarisation and positive for another, and that is the widest of several such stretches. But to count as hyperbolic it has to be larger in size than ε₂ in both, and no such range is 0.05 eV wide. Within that stretch it comes nearest at 2.64 eV, where ε is 3.6 + 12i across c and −3.7 + 12i along c.", "The remaining notes are on the crystal's structure and ground state.", "In r²SCAN the crystal came out without moments, but a metal with much Ho can have a lower state with weak 5d moments, as the element has. Its formation energy, and any height above the hull, would then be slightly too high."]}, "run_times": {"this_property": ["Our DFT code, r²SCAN single point with independent-particle optics (18 atoms, 189 k-points, 160 empty bands): 60 min on 4 vCPUs (AMD EPYC)."]}}